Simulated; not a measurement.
{"series": "On ScF₃(100) at its sixfold site, one Sc atom takes one OCH₃ after another", "what_changes": "their number", "about": "These values are gathered from the members' own records, and the series may have further members that aren't given here. A pair of members is compared in the methods that have both. The methods disagree on it if two put it in opposite orders, each by more than any stated margin, and it's otherwise too close to tell if one is within that margin. Signs are counted likewise. A percentage is null where the mean size is within the margin. Agreement between methods doesn't show that they're right.", "quantities": [{"quantity": "the energy to take up the last ligand from its acid, in eV", "methods_and_checks": ["A model of a step in thermal atomic layer etching. Materials and reagents are varied systematically, so this pair needn't be a known or workable etch. Each value is the energy of its equation's right side less the left, so a large positive one is a very unfavourable step. What isn't in square brackets is a gas. Each gas is the one written molecule, though some would condense or form dimers, as those of Al and Ga do strongly. Plane-wave PAW DFT, with no zero-point terms. Learned potentials proposed the structures, r²SCAN+rVV10 converged them, and any other method is a single point on those. RPBE has no dispersion term, so can put a state that dispersion binds, as it does a large adsorbed molecule, far too high. This sort missed our check against the temperatures at which chlorosilanes and TiCl₄ begin to etch fluoride powders, which tests only an order. Over 17 cases, the energy of an atom's whole removal from one flat face in r²SCAN+rVV10 put 28 of 38 like pairs (74%) in the measured order, where the mark was 75% and chance gives 50%. Those cases rest on seven slabs, and no other ligand or sort of surface was tested. With two or more ligands on the atom, one search alone can miss a far lower form. "], "members": [{"member": "1", "note": "[surface] + CH₃OH → [Sc with 1 OCH₃] + HF. Its own record lists a doubt.", "r²SCAN+rVV10": 0.32, "HSE06-D3(BJ)": 0.4, "rev-vdW-DF2": 0.34, "RPBE": 0.66, "ωB97M-V": 0.26}, {"member": "2", "note": "[Sc with 1 OCH₃] + CH₃OH → [Sc with 2 OCH₃] + HF. Its own record lists a doubt.", "r²SCAN+rVV10": 0.5, "HSE06-D3(BJ)": 0.47, "rev-vdW-DF2": 0.47, "RPBE": 0.76, "ωB97M-V": 0.51}, {"member": "3", "note": "[Sc with 2 OCH₃] + CH₃OH → [Sc with 3 OCH₃] + HF. Its own record lists a doubt.", "r²SCAN+rVV10": 0.51, "HSE06-D3(BJ)": 0.52, "rev-vdW-DF2": 0.52, "RPBE": 0.89, "ωB97M-V": 0.53}], "agreement": {"margin": 0.03, "all methods but RPBE": {"on_each_member's_sign": {"agree": 3, "disagree": 0}, "on_each_pair's_order": {"agree": 2, "disagree": 0, "too_close_to_tell": 1}}, "all methods": {"on_each_member's_sign": {"agree": 3, "disagree": 0}, "on_each_pair's_order": {"agree": 2, "disagree": 0, "too_close_to_tell": 1}}, "HSE06-D3(BJ) against r²SCAN+rVV10": {"on_each_member's_sign": {"agree": 3, "disagree": 0}, "on_each_pair's_order": {"agree": 2, "disagree": 0, "too_close_to_tell": 1}, "mean_difference": 0.02, "mean_absolute_difference_as_percent_of_the_mean_size": 9.0, "mean_absolute_difference_in_changes_between_members_as_percent_of_their_mean_size": 57.9}, "rev-vdW-DF2 against r²SCAN+rVV10": {"on_each_member's_sign": {"agree": 3, "disagree": 0}, "on_each_pair's_order": {"agree": 2, "disagree": 0, "too_close_to_tell": 1}, "mean_difference": 0.0, "mean_absolute_difference_as_percent_of_the_mean_size": 4.5, "mean_absolute_difference_in_changes_between_members_as_percent_of_their_mean_size": 26.3}, "ωB97M-V against r²SCAN+rVV10": {"on_each_member's_sign": {"agree": 3, "disagree": 0}, "on_each_pair's_order": {"agree": 2, "disagree": 0, "too_close_to_tell": 1}, "mean_difference": -0.01, "mean_absolute_difference_as_percent_of_the_mean_size": 6.8, "mean_absolute_difference_in_changes_between_members_as_percent_of_their_mean_size": 42.1}, "RPBE against r²SCAN+rVV10": {"on_each_member's_sign": {"agree": 3, "disagree": 0}, "on_each_pair's_order": {"agree": 2, "disagree": 0, "too_close_to_tell": 1}, "mean_difference": 0.327, "mean_absolute_difference_as_percent_of_the_mean_size": 73.7, "mean_absolute_difference_in_changes_between_members_as_percent_of_their_mean_size": 63.2}}}, {"quantity": "the energy for the atom to leave with its ligands, in eV", "methods_and_checks": ["A model of a step in thermal atomic layer etching. Materials and reagents are varied systematically, so this pair needn't be a known or workable etch. Each value is the energy of its equation's right side less the left, so a large positive one is a very unfavourable step. What isn't in square brackets is a gas. Each gas is the one written molecule, though some would condense or form dimers, as those of Al and Ga do strongly. Plane-wave PAW DFT, with no zero-point terms. Learned potentials proposed the structures, r²SCAN+rVV10 converged them, and any other method is a single point on those. RPBE has no dispersion term, so can put a state that dispersion binds, as it does a large adsorbed molecule, far too high. This sort missed our check against the temperatures at which chlorosilanes and TiCl₄ begin to etch fluoride powders, which tests only an order. Over 17 cases, the energy of an atom's whole removal from one flat face in r²SCAN+rVV10 put 28 of 38 like pairs (74%) in the measured order, where the mark was 75% and chance gives 50%. Those cases rest on seven slabs, and no other ligand or sort of surface was tested. With two or more ligands on the atom, one search alone can miss a far lower form. "], "members": [{"member": "1", "note": "[Sc with 1 OCH₃] → [vacancy] + ScF₂(OCH₃). Its own record lists a doubt.", "r²SCAN+rVV10": 4.75, "HSE06-D3(BJ)": 5.13, "rev-vdW-DF2": 4.47, "RPBE": 4.06, "ωB97M-V": 4.81}, {"member": "2", "note": "[Sc with 2 OCH₃] → [vacancy] + ScF(OCH₃)₂. Its own record lists a doubt.", "r²SCAN+rVV10": 4.79, "HSE06-D3(BJ)": 5.16, "rev-vdW-DF2": 4.51, "RPBE": 3.87, "ωB97M-V": 4.83}, {"member": "3", "note": "[Sc with 3 OCH₃] → [vacancy] + Sc(OCH₃)₃. Its own record lists a doubt.", "r²SCAN+rVV10": 4.86, "HSE06-D3(BJ)": 5.2, "rev-vdW-DF2": 4.55, "RPBE": 3.61, "ωB97M-V": 4.88}], "agreement": {"margin": 0.03, "all methods but RPBE": {"on_each_member's_sign": {"agree": 3, "disagree": 0}, "on_each_pair's_order": {"agree": 2, "disagree": 0, "too_close_to_tell": 1}}, "all methods": {"on_each_member's_sign": {"agree": 3, "disagree": 0}, "on_each_pair's_order": {"agree": 0, "disagree": 3}}, "HSE06-D3(BJ) against r²SCAN+rVV10": {"on_each_member's_sign": {"agree": 3, "disagree": 0}, "on_each_pair's_order": {"agree": 2, "disagree": 0, "too_close_to_tell": 1}, "mean_difference": 0.363, "mean_absolute_difference_as_percent_of_the_mean_size": 7.6, "mean_absolute_difference_in_changes_between_members_as_percent_of_their_mean_size": 36.4}, "rev-vdW-DF2 against r²SCAN+rVV10": {"on_each_member's_sign": {"agree": 3, "disagree": 0}, "on_each_pair's_order": {"agree": 3, "disagree": 0}, "mean_difference": -0.29, "mean_absolute_difference_as_percent_of_the_mean_size": 6.0, "mean_absolute_difference_in_changes_between_members_as_percent_of_their_mean_size": 27.3}, "ωB97M-V against r²SCAN+rVV10": {"on_each_member's_sign": {"agree": 3, "disagree": 0}, "on_each_pair's_order": {"agree": 2, "disagree": 0, "too_close_to_tell": 1}, "mean_difference": 0.04, "mean_absolute_difference_as_percent_of_the_mean_size": 0.8, "mean_absolute_difference_in_changes_between_members_as_percent_of_their_mean_size": 36.4}, "RPBE against r²SCAN+rVV10": {"on_each_member's_sign": {"agree": 3, "disagree": 0}, "on_each_pair's_order": {"agree": 0, "disagree": 3}, "mean_difference": -0.953, "mean_absolute_difference_as_percent_of_the_mean_size": 19.9, "mean_absolute_difference_in_changes_between_members_as_percent_of_their_mean_size": 509.1}}}, {"quantity": "the energy of the whole removal from this site, in eV", "methods_and_checks": ["A model of a step in thermal atomic layer etching. Materials and reagents are varied systematically, so this pair needn't be a known or workable etch. Each value is the energy of its equation's right side less the left, so a large positive one is a very unfavourable step. What isn't in square brackets is a gas. Each gas is the one written molecule, though some would condense or form dimers, as those of Al and Ga do strongly. Plane-wave PAW DFT, with no zero-point terms. Learned potentials proposed the structures, r²SCAN+rVV10 converged them, and any other method is a single point on those. RPBE has no dispersion term, so can put a state that dispersion binds, as it does a large adsorbed molecule, far too high. This sort missed our check against the temperatures at which chlorosilanes and TiCl₄ begin to etch fluoride powders, which tests only an order. Over 17 cases, the energy of an atom's whole removal from one flat face in r²SCAN+rVV10 put 28 of 38 like pairs (74%) in the measured order, where the mark was 75% and chance gives 50%. Those cases rest on seven slabs, and no other ligand or sort of surface was tested. With two or more ligands on the atom, one search alone can miss a far lower form. "], "members": [{"member": "1", "note": "[surface] + CH₃OH → [vacancy] + ScF₂(OCH₃) + HF. Its own record lists a doubt.", "r²SCAN+rVV10": 5.07, "HSE06-D3(BJ)": 5.53, "rev-vdW-DF2": 4.81, "RPBE": 4.72, "ωB97M-V": 5.07}, {"member": "2", "note": "[surface] + 2 CH₃OH → [vacancy] + ScF(OCH₃)₂ + 2 HF. Its own record lists a doubt.", "r²SCAN+rVV10": 5.61, "HSE06-D3(BJ)": 6.04, "rev-vdW-DF2": 5.32, "RPBE": 5.29, "ωB97M-V": 5.61}, {"member": "3", "note": "[surface] + 3 CH₃OH → [vacancy] + Sc(OCH₃)₃ + 3 HF. Its own record lists a doubt.", "r²SCAN+rVV10": 6.19, "HSE06-D3(BJ)": 6.59, "rev-vdW-DF2": 5.88, "RPBE": 5.92, "ωB97M-V": 6.18}], "agreement": {"margin": 0.03, "all methods but RPBE": {"on_each_member's_sign": {"agree": 3, "disagree": 0}, "on_each_pair's_order": {"agree": 3, "disagree": 0}}, "all methods": {"on_each_member's_sign": {"agree": 3, "disagree": 0}, "on_each_pair's_order": {"agree": 3, "disagree": 0}}, "HSE06-D3(BJ) against r²SCAN+rVV10": {"on_each_member's_sign": {"agree": 3, "disagree": 0}, "on_each_pair's_order": {"agree": 3, "disagree": 0}, "mean_difference": 0.43, "mean_absolute_difference_as_percent_of_the_mean_size": 7.6, "mean_absolute_difference_in_changes_between_members_as_percent_of_their_mean_size": 5.4}, "rev-vdW-DF2 against r²SCAN+rVV10": {"on_each_member's_sign": {"agree": 3, "disagree": 0}, "on_each_pair's_order": {"agree": 3, "disagree": 0}, "mean_difference": -0.287, "mean_absolute_difference_as_percent_of_the_mean_size": 5.1, "mean_absolute_difference_in_changes_between_members_as_percent_of_their_mean_size": 4.5}, "ωB97M-V against r²SCAN+rVV10": {"on_each_member's_sign": {"agree": 3, "disagree": 0}, "on_each_pair's_order": {"agree": 3, "disagree": 0}, "mean_difference": -0.00333, "mean_absolute_difference_as_percent_of_the_mean_size": 0.1, "mean_absolute_difference_in_changes_between_members_as_percent_of_their_mean_size": 0.9}, "RPBE against r²SCAN+rVV10": {"on_each_member's_sign": {"agree": 3, "disagree": 0}, "on_each_pair's_order": {"agree": 3, "disagree": 0}, "mean_difference": -0.313, "mean_absolute_difference_as_percent_of_the_mean_size": 5.6, "mean_absolute_difference_in_changes_between_members_as_percent_of_their_mean_size": 7.1}}}, {"quantity": "the energy of the whole removal from the bulk crystal, in eV", "methods_and_checks": ["A model of a step in thermal atomic layer etching. Materials and reagents are varied systematically, so this pair needn't be a known or workable etch. Each value is the energy of its equation's right side less the left, so a large positive one is a very unfavourable step. What isn't in square brackets is a gas. Each gas is the one written molecule, though some would condense or form dimers, as those of Al and Ga do strongly. Plane-wave PAW DFT, with no zero-point terms. Learned potentials proposed the structures, r²SCAN+rVV10 converged them, and any other method is a single point on those. RPBE has no dispersion term, so can put a state that dispersion binds, as it does a large adsorbed molecule, far too high. This sort missed our check against the temperatures at which chlorosilanes and TiCl₄ begin to etch fluoride powders, which tests only an order. Over 17 cases, the energy of an atom's whole removal from one flat face in r²SCAN+rVV10 put 28 of 38 like pairs (74%) in the measured order, where the mark was 75% and chance gives 50%. Those cases rest on seven slabs, and no other ligand or sort of surface was tested. With two or more ligands on the atom, one search alone can miss a far lower form. "], "members": [{"member": "1", "note": "[Sc's share of the crystal] + CH₃OH → ScF₂(OCH₃) + HF. Its own record lists a doubt.", "r²SCAN+rVV10": 4.26, "HSE06-D3(BJ)": 4.16, "rev-vdW-DF2": 3.73, "RPBE": 3.0, "ωB97M-V": 4.27}, {"member": "2", "note": "[Sc's share of the crystal] + 2 CH₃OH → ScF(OCH₃)₂ + 2 HF. Its own record lists a doubt.", "r²SCAN+rVV10": 4.8, "HSE06-D3(BJ)": 4.66, "rev-vdW-DF2": 4.25, "RPBE": 3.58, "ωB97M-V": 4.8}, {"member": "3", "note": "[Sc's share of the crystal] + 3 CH₃OH → Sc(OCH₃)₃ + 3 HF. Its own record lists a doubt.", "r²SCAN+rVV10": 5.38, "HSE06-D3(BJ)": 5.21, "rev-vdW-DF2": 4.81, "RPBE": 4.2, "ωB97M-V": 5.38}], "agreement": {"margin": 0.03, "all methods but RPBE": {"on_each_member's_sign": {"agree": 3, "disagree": 0}, "on_each_pair's_order": {"agree": 3, "disagree": 0}}, "all methods": {"on_each_member's_sign": {"agree": 3, "disagree": 0}, "on_each_pair's_order": {"agree": 3, "disagree": 0}}, "HSE06-D3(BJ) against r²SCAN+rVV10": {"on_each_member's_sign": {"agree": 3, "disagree": 0}, "on_each_pair's_order": {"agree": 3, "disagree": 0}, "mean_difference": -0.137, "mean_absolute_difference_as_percent_of_the_mean_size": 2.8, "mean_absolute_difference_in_changes_between_members_as_percent_of_their_mean_size": 6.3}, "rev-vdW-DF2 against r²SCAN+rVV10": {"on_each_member's_sign": {"agree": 3, "disagree": 0}, "on_each_pair's_order": {"agree": 3, "disagree": 0}, "mean_difference": -0.55, "mean_absolute_difference_as_percent_of_the_mean_size": 11.4, "mean_absolute_difference_in_changes_between_members_as_percent_of_their_mean_size": 3.6}, "ωB97M-V against r²SCAN+rVV10": {"on_each_member's_sign": {"agree": 3, "disagree": 0}, "on_each_pair's_order": {"agree": 3, "disagree": 0}, "mean_difference": 0.00333, "mean_absolute_difference_as_percent_of_the_mean_size": 0.1, "mean_absolute_difference_in_changes_between_members_as_percent_of_their_mean_size": 0.9}, "RPBE against r²SCAN+rVV10": {"on_each_member's_sign": {"agree": 3, "disagree": 0}, "on_each_pair's_order": {"agree": 3, "disagree": 0}, "mean_difference": -1.22, "mean_absolute_difference_as_percent_of_the_mean_size": 25.3, "mean_absolute_difference_in_changes_between_members_as_percent_of_their_mean_size": 7.1}}}, {"quantity": "the energy to take up the last ligand from another reagent, in eV", "methods_and_checks": ["A model of a step in thermal atomic layer etching. Materials and reagents are varied systematically, so this pair needn't be a known or workable etch. Each value is the energy of its equation's right side less the left, so a large positive one is a very unfavourable step. What isn't in square brackets is a gas. Each gas is the one written molecule, though some would condense or form dimers, as those of Al and Ga do strongly. Plane-wave PAW DFT, with no zero-point terms. Learned potentials proposed the structures, r²SCAN+rVV10 converged them, and any other method is a single point on those. RPBE has no dispersion term, so can put a state that dispersion binds, as it does a large adsorbed molecule, far too high. This sort missed our check against the temperatures at which chlorosilanes and TiCl₄ begin to etch fluoride powders, which tests only an order. Over 17 cases, the energy of an atom's whole removal from one flat face in r²SCAN+rVV10 put 28 of 38 like pairs (74%) in the measured order, where the mark was 75% and chance gives 50%. Those cases rest on seven slabs, and no other ligand or sort of surface was tested. With two or more ligands on the atom, one search alone can miss a far lower form. "], "members": [{"member": "1", "note": "[surface] + Si(CH₃)₃(OCH₃) → [Sc with 1 OCH₃] + SiF(CH₃)₃. Its own record lists a doubt.", "r²SCAN+rVV10": -0.23, "HSE06-D3(BJ)": -0.1, "rev-vdW-DF2": -0.17, "RPBE": 0.05, "ωB97M-V": -0.25}, {"member": "2", "note": "[Sc with 1 OCH₃] + Si(CH₃)₃(OCH₃) → [Sc with 2 OCH₃] + SiF(CH₃)₃. Its own record lists a doubt.", "r²SCAN+rVV10": -0.05, "HSE06-D3(BJ)": -0.04, "rev-vdW-DF2": -0.03, "RPBE": 0.14, "ωB97M-V": 0.0}, {"member": "3", "note": "[Sc with 2 OCH₃] + Si(CH₃)₃(OCH₃) → [Sc with 3 OCH₃] + SiF(CH₃)₃. Its own record lists a doubt.", "r²SCAN+rVV10": -0.03, "HSE06-D3(BJ)": 0.01, "rev-vdW-DF2": 0.02, "RPBE": 0.27, "ωB97M-V": 0.01}], "agreement": {"margin": 0.03, "all methods but RPBE": {"on_each_member's_sign": {"agree": 1, "disagree": 0, "too_close_to_tell": 2}, "on_each_pair's_order": {"agree": 2, "disagree": 0, "too_close_to_tell": 1}}, "all methods": {"on_each_member's_sign": {"agree": 0, "disagree": 2, "too_close_to_tell": 1}, "on_each_pair's_order": {"agree": 2, "disagree": 0, "too_close_to_tell": 1}}, "HSE06-D3(BJ) against r²SCAN+rVV10": {"on_each_member's_sign": {"agree": 2, "disagree": 0, "too_close_to_tell": 1}, "on_each_pair's_order": {"agree": 2, "disagree": 0, "too_close_to_tell": 1}, "mean_difference": 0.06, "mean_absolute_difference_as_percent_of_the_mean_size": 58.1, "mean_absolute_difference_in_changes_between_members_as_percent_of_their_mean_size": 60.0}, "rev-vdW-DF2 against r²SCAN+rVV10": {"on_each_member's_sign": {"agree": 1, "disagree": 0, "too_close_to_tell": 2}, "on_each_pair's_order": {"agree": 2, "disagree": 0, "too_close_to_tell": 1}, "mean_difference": 0.0433, "mean_absolute_difference_as_percent_of_the_mean_size": 41.9, "mean_absolute_difference_in_changes_between_members_as_percent_of_their_mean_size": 20.0}, "ωB97M-V against r²SCAN+rVV10": {"on_each_member's_sign": {"agree": 1, "disagree": 0, "too_close_to_tell": 2}, "on_each_pair's_order": {"agree": 2, "disagree": 0, "too_close_to_tell": 1}, "mean_difference": 0.0233, "mean_absolute_difference_as_percent_of_the_mean_size": 35.5, "mean_absolute_difference_in_changes_between_members_as_percent_of_their_mean_size": 35.0}, "RPBE against r²SCAN+rVV10": {"on_each_member's_sign": {"agree": 0, "disagree": 2, "too_close_to_tell": 1}, "on_each_pair's_order": {"agree": 2, "disagree": 0, "too_close_to_tell": 1}, "mean_difference": 0.257, "mean_absolute_difference_as_percent_of_the_mean_size": 248.4, "mean_absolute_difference_in_changes_between_members_as_percent_of_their_mean_size": 55.0}}}, {"quantity": "the energy of the whole removal from this site by that reagent, in eV", "methods_and_checks": ["A model of a step in thermal atomic layer etching. Materials and reagents are varied systematically, so this pair needn't be a known or workable etch. Each value is the energy of its equation's right side less the left, so a large positive one is a very unfavourable step. What isn't in square brackets is a gas. Each gas is the one written molecule, though some would condense or form dimers, as those of Al and Ga do strongly. Plane-wave PAW DFT, with no zero-point terms. Learned potentials proposed the structures, r²SCAN+rVV10 converged them, and any other method is a single point on those. RPBE has no dispersion term, so can put a state that dispersion binds, as it does a large adsorbed molecule, far too high. This sort missed our check against the temperatures at which chlorosilanes and TiCl₄ begin to etch fluoride powders, which tests only an order. Over 17 cases, the energy of an atom's whole removal from one flat face in r²SCAN+rVV10 put 28 of 38 like pairs (74%) in the measured order, where the mark was 75% and chance gives 50%. Those cases rest on seven slabs, and no other ligand or sort of surface was tested. With two or more ligands on the atom, one search alone can miss a far lower form. "], "members": [{"member": "1", "note": "[surface] + Si(CH₃)₃(OCH₃) → [vacancy] + ScF₂(OCH₃) + SiF(CH₃)₃. Its own record lists a doubt.", "r²SCAN+rVV10": 4.52, "HSE06-D3(BJ)": 5.02, "rev-vdW-DF2": 4.3, "RPBE": 4.1, "ωB97M-V": 4.56}, {"member": "2", "note": "[surface] + 2 Si(CH₃)₃(OCH₃) → [vacancy] + ScF(OCH₃)₂ + 2 SiF(CH₃)₃. Its own record lists a doubt.", "r²SCAN+rVV10": 4.52, "HSE06-D3(BJ)": 5.02, "rev-vdW-DF2": 4.32, "RPBE": 4.06, "ωB97M-V": 4.57}, {"member": "3", "note": "[surface] + 3 Si(CH₃)₃(OCH₃) → [vacancy] + Sc(OCH₃)₃ + 3 SiF(CH₃)₃. Its own record lists a doubt.", "r²SCAN+rVV10": 4.55, "HSE06-D3(BJ)": 5.06, "rev-vdW-DF2": 4.37, "RPBE": 4.07, "ωB97M-V": 4.64}], "agreement": {"margin": 0.03, "all methods but RPBE": {"on_each_member's_sign": {"agree": 3, "disagree": 0}, "on_each_pair's_order": {"agree": 0, "disagree": 0, "too_close_to_tell": 3}}, "all methods": {"on_each_member's_sign": {"agree": 3, "disagree": 0}, "on_each_pair's_order": {"agree": 0, "disagree": 0, "too_close_to_tell": 3}}, "HSE06-D3(BJ) against r²SCAN+rVV10": {"on_each_member's_sign": {"agree": 3, "disagree": 0}, "on_each_pair's_order": {"agree": 0, "disagree": 0, "too_close_to_tell": 3}, "mean_difference": 0.503, "mean_absolute_difference_as_percent_of_the_mean_size": 11.1, "mean_absolute_difference_in_changes_between_members_as_percent_of_their_mean_size": null}, "rev-vdW-DF2 against r²SCAN+rVV10": {"on_each_member's_sign": {"agree": 3, "disagree": 0}, "on_each_pair's_order": {"agree": 0, "disagree": 0, "too_close_to_tell": 3}, "mean_difference": -0.2, "mean_absolute_difference_as_percent_of_the_mean_size": 4.4, "mean_absolute_difference_in_changes_between_members_as_percent_of_their_mean_size": null}, "ωB97M-V against r²SCAN+rVV10": {"on_each_member's_sign": {"agree": 3, "disagree": 0}, "on_each_pair's_order": {"agree": 0, "disagree": 0, "too_close_to_tell": 3}, "mean_difference": 0.06, "mean_absolute_difference_as_percent_of_the_mean_size": 1.3, "mean_absolute_difference_in_changes_between_members_as_percent_of_their_mean_size": null}, "RPBE against r²SCAN+rVV10": {"on_each_member's_sign": {"agree": 3, "disagree": 0}, "on_each_pair's_order": {"agree": 0, "disagree": 0, "too_close_to_tell": 3}, "mean_difference": -0.453, "mean_absolute_difference_as_percent_of_the_mean_size": 10.0, "mean_absolute_difference_in_changes_between_members_as_percent_of_their_mean_size": null}}}]}